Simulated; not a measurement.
{"formula": "Sr3Co2TaO9", "space_group": "C2", "property": "lattice thermal conductivity", "of": {"temperature_K": 300}, "method": {"name": "harmonic phonons by finite displacements in r²SCAN+U", "program": "Our DFT code for the forces and phonopy 4.13 for the interpolation, with our own scripts for the force constants and sums", "known_error": "In our tests of r²SCAN, 11 of 136 crystals with a measured structure had an imaginary mode, and in 7 crystals whose lowest mode was at 20i to 73i cm⁻¹, VASP's lay within 9 cm⁻¹ of it."}, "notes": ["Wavevectors q are in the reciprocal axes of the conventional cell.", "The values leave out spin–orbit coupling.", "The remaining notes are on the crystal's structure and ground state.", "In our tests on oxides, the gap in r²SCAN with a U missed measured ones by 0.5 eV on average, and was about as often too wide as too narrow.", "r²SCAN+U can choose the wrong magnetic order, or give one to a crystal that really has none.", "With a U, an order of the d orbitals can distort a crystal far more than it really does."], "caution": "Some of these results are doubtful; see the notes after them.", "structure": {"cell": {"a": 9.61, "b": 5.558, "c": 6.805, "beta": 90.55}, "sites": [["Sr", "2a", 0, 0, 0], ["Sr", "4c", 0.1655, 0.5024, 0.3239], ["Co", "4c", 0.1665, 0.5038, 0.8384], ["Ta", "2b", 0, 0.0072, 0.5], ["O", "2a", 0, 0.4853, 0], ["O", "4c", 0.082, 0.7702, 0.6728], ["O", "4c", 0.0845, 0.2717, 0.6658], ["O", "4c", 0.1673, 0.0115, 0.3359], ["O", "4c", 0.2496, 0.2043, 0.9936]], "relaxed_in": "r²SCAN+U (U = 2.3 eV on Co)", "starting_structure": "a calculated one from the Alexandria database"}, "values": {"conductivity_W_per_m_K": null}, "ground_state": {"method": "r²SCAN+U", "program": "our DFT code", "energy_above_hull_meV_per_atom": 34, "magnetic_order": "antiferromagnetic"}, "notes_on_the_results": {"notes": ["No conductivity was calculated, since the Boltzmann equation needs every phonon to be real.", "There are imaginary modes at 3 of the 6 wavevectors that were calculated. The lowest calculated mode is 185i cm⁻¹ at the zone-boundary point q = (1, 0, 0). It has 81% of its kinetic energy on O and 14% on Co. O moves furthest. So the crystal would distort at 0 K, unless zero-point motion prevents it. Heat can make such a structure stable, which harmonic phonons can't show.", "Its d or f orbitals are ordered, and how its modes split depends on which of their states the search found.", "The remaining notes are on the crystal's structure and ground state.", "The crystal's relaxation began in space group P-3m1 with 15 atoms in the primitive cell, and didn't keep that symmetry."]}, "run_times": {"this_property": ["Our DFT code, r²SCAN+U single point, 213 runs (spin-polarised): from 34 s (30 atoms, 144 k-points) to 11 min (60 atoms, 72 k-points) on 16 vCPUs, summing to 9.5 h.", "Our DFT code, PBEsol+U single point, 2 runs (30 atoms, 24 k-points, spin-polarised): 39 to 47 s each on 4 vCPUs (Intel Xeon).", "Our DFT code, PBEsol+U single point, 2 runs (30 atoms, spin-polarised): 60 s (128 k-points) and 72 s (120 k-points) on 16 vCPUs (Intel Xeon).", "Our DFT code, PBEsol+U search for the lowest filling of the orbitals (30 atoms, 8 k-points, spin-polarised, light settings): 1.8 min on 4 vCPUs (Intel Xeon).", "Our DFT code, PBEsol+U relaxation (30 atoms, 60 k-points, spin-polarised, 8 steps): 58 s on 16 vCPUs (Intel Xeon).", "Our DFT code, PBEsol+U single point with band energies, 2 runs (30 atoms, 120 k-points, spin-polarised): 24 s (bands at 13 k-points) and 2.4 min (bands at 122 k-points) on 16 vCPUs (Intel Xeon).", "Our DFT code, PBEsol+U DFPT permittivity and Born charges with their ground state (30 atoms, 120 k-points, 180-point k-mesh for the density and further k-points of its own for the field's response, spin-polarised): 9.2 min on 32 vCPUs (Intel Xeon).", "phonopy, phonon spectrum and thermal properties from given force constants (15 atoms): 5 s on 4 vCPUs (AMD EPYC).", "phonopy, phonon density of states from given force constants (15 atoms): 3 s on 4 vCPUs (AMD EPYC).", "Together these used 158 vCPU-hours."]}}